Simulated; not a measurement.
{"formula": "V4Mn3Co", "space_group": "Pmmm", "property": "optical response and colour of a metal", "method": {"name": "r²SCAN", "program": "dft", "known_error": "In our tests on 21 metals, its reflectance near 633 nm missed the measured one by 4 percentage points in the median, but by 19 to 28 in copper, TiN and AuAl₂, and in an earlier test by 38 in VN."}, "notes": ["The spectrum is that of independent particles, without local fields or spin–orbit coupling. The free electrons' damping isn't calculated, but taken as 0.1 eV. The transitions between bands are smeared by 0.1 eV, and their lifetimes, which would smooth peaks and dips, are left out.", "A reflectance is a flat surface's at normal incidence, and the colour is that of its mirror reflection in daylight. They and ε are means over polarisations. The film is free-standing and has that mean ε, and the sunlight is AM1.5G. The sphere is far smaller than the wavelength, and a value for a range is a mean over photon energy. The dip is the lowest clear local minimum from 390 to 750 nm, and its place is only rough.", "These are the figures of the magnetic order that is given, and can change much with that order. The plasma energy and colour can be far off if the moments are false.", "The lowest plasmon is taken as the first energy at which ε₁ rises through zero with an ε₂ under 2, or under 5 if that zero is sharp. The strongest peak of energy loss can lie far higher. Over 8 eV ε₁ often grazes zero, so the plasmon can be many eV wide, and another zero could have counted. Its energy hasn't been tested against measurement.", "The remaining notes are on the crystal's structure and ground state.", "r²SCAN puts the magnetic metals Cr, Fe and Co too low in energy beside many of their compounds, so one that has been made can seem unstable, most of all where that element is among its competing phases.", "r²SCAN can give a metal moments that are too large, or that the real one lacks, and can choose the wrong order.", "r²SCAN's large moments on V made several metals' volumes over 5% too large in our tests."], "structure": {"cell": {"a": 2.97, "b": 4.129, "c": 8.254}, "sites": [["V", "1a", 0, 0, 0], ["V", "1c", 0, 0, 0.5], ["V", "2r", 0, 0.5, 0.2546], ["Mn", "1f", 0.5, 0.5, 0], ["Mn", "2s", 0.5, 0, 0.2528], ["Co", "1h", 0.5, 0.5, 0.5]], "relaxed_in": "r²SCAN", "starting_structure": "a calculated one from the Alexandria database"}, "values": {"unscreened_plasma_energy_of_free_electrons_eV": 3.58, "least_unscreened_plasma_energy_over_polarisations_eV": 3.23, "polarisation_of_plasmon_and_onset": "along a", "lowest_plasmon_eV": 15.87, "interband_onset_eV": null, "reflectance_percent": {"450 nm": 53, "550 nm": 52, "633 nm": 52, "650 nm": 52}, "permittivity_at_633_nm": {"ε1": 6.0, "ε2": 23}, "dip_in_reflectance": {"wavelength_nm": 580, "reflectance_percent": 51}, "interband_ε2": {"0.5 eV": 53, "0.75 eV": 39, "1 eV": 38, "1.25 eV": 34, "1.5 eV": 30, "2 eV": 22, "3 eV": 25, "5 eV": 10}, "colour_CIELAB": {"L*": 77, "a*": 0, "b*": -1, "C*": 1}, "sunlight_absorbed_by_an_opaque_piece_percent": 43, "daylight_through_a_10_nm_film_percent": 19, "width_of_hyperbolic_range_eV": 0.0, "absorption_of_a_small_sphere_in_water_um2_per_um3": {"400 to 700 nm": 9.5, "700 to 1350 nm": 4.3}, "mean_interband_ε2_from_800_to_2500_nm": 38}, "ground_state": {"method": "r²SCAN", "program": "dft", "energy_above_hull_meV_per_atom": 45, "magnetic_order": "ferrimagnetic"}, "notes_on_the_results": {"notes": ["The free electrons' plasma energy is 3.58 eV (4.1 along a, 3.2 along b and 3.4 along c). The plasmon is given for light polarised along a, where the crystal conducts best. That polarisation's ε₁ first rises through zero at 0.94 eV, but with an ε₂ of 30 that is too damped to count as a plasmon. The lowest zero that is sharp, or has little loss, is the plasmon at 15.87 eV.", "Up to 8 eV, the mean ε₂ of the transitions between bands has a local peak of 5.3 at 7.4 eV. For light polarised along a, the ε₂ of the transitions between bands is already over 1 at 0.3 eV, the lowest energy that is looked at, so no onset is given. A clear window, in which it stays under 1 just above the plasmon, is looked for only where the plasmon lies under 5 eV.", "At 633 nm, depending on the polarisation, it reflects 49% along a, 53% along b and 54% along c, a contrast of 5 points.", "The absorption of a small sphere of it in water has no strong, clear peak between 0.5 and 5 eV, but rises to 41 μm² per μm³ by 5 eV. The sphere's plasmon needs ε₁ near −3.5 and a small ε₂.", "From 0.54 eV to 0.94 eV, ε₁ is negative for one polarisation and positive for another, and that is the widest of several such stretches. But to count as hyperbolic it has to be larger in size than ε₂ in both, and no such range is 0.05 eV wide. Within that stretch it comes nearest at 0.83 eV, where ε is −7.3 + 31i along a, 8.2 + 44i along b and 8.6 + 42i along c."]}, "run_times": {"this_property": ["r²SCAN single point with independent-particle optics (8 atoms, 840 k-points, 420-point k-mesh for the optics, 133 bands, k·p interpolation between the k-points, spin-polarised): 78 s on 16 vCPUs (AMD EPYC)."]}}